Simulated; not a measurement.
{"formula": "C3H6N7NaO2", "space_group": "C2/c", "property": "surface energy and band edges", "of": {"face": "(1 1 0)", "termination": "N (out of CN), with N (out of H2N) at 0.12 Å, N (out of H2N) at 0.45 Å, 2 N (out of CN4) at 0.76 Å, H at 0.99 Å, N at 1.20 Å, C (out of C3N) at 1.78 Å, C2N (out of C3N) at 2.03 Å, HN at 2.30 Å, N at 2.53 Å, CN2 (out of CN4) at 3.12 Å, 2 H (out of H2N) at 3.36 Å, 2 H (out of H2N) at 3.62 Å, C (out of CN) at 3.89 Å and 2 O at 4.07 Å beneath it as cut"}, "method": {"name": "r²SCAN+rVV10 on a slab", "program": "dft"}, "notes": ["The cut isn't flat, but goes round some atoms.", "The cut breaks only hydrogen bonds, 12.4 H···N (1.79 to 1.95 Å) per nm², for the two new faces together.", "The slab is bare and stoichiometric. A learned potential (PET-OMat) chose its cut and starting positions, from which r²SCAN+rVV10 relaxed it.", "The remaining notes are on the crystal's structure and ground state.", "The gap in r²SCAN+rVV10 is typically 20 to 30% too narrow, by our tests."], "caution": "Some of these results are doubtful; see the notes after them.", "structure": {"cell": {"a": 12.855, "b": 10.727, "c": 12.511, "beta": 119.43}, "sites": [["Na", "4a", 0, 0, 0], ["Na", "4e", 0, 0.0069, 0.25], ["C", "8f", 0.0028, 0.4866, 0.8769], ["C", "8f", 0.1714, 0.3464, 0.7103], ["C", "8f", 0.2117, 0.4558, 0.2291], ["O", "8f", 0.0827, 0.1407, 0.4215], ["O", "8f", 0.0818, 0.1356, 0.9116], ["N", "8f", 0.0509, 0.4002, 0.4018], ["N", "8f", 0.0837, 0.3962, 0.9149], ["N", "8f", 0.1191, 0.4617, 0.6832], ["N", "8f", 0.1687, 0.4226, 0.4585], ["N", "8f", 0.1877, 0.4572, 0.966], ["N", "8f", 0.1868, 0.0164, 0.2194], ["N", "8f", 0.2129, 0.1429, 0.2315], ["H", "8f", 0.0542, 0.2269, 0.4045], ["H", "8f", 0.0831, 0.227, 0.9147], ["H", "8f", 0.1205, 0.2609, 0.6853], ["H", "8f", 0.1663, 0.1102, 0.9583], ["H", "8f", 0.1696, 0.1457, 0.4609], ["H", "8f", 0.1976, 0.356, 0.2215]], "relaxed_in": "r²SCAN+rVV10", "starting_structure": "a measured one from the Crystallography Open Database", "slab": {"atoms": 152, "thickness_A": 15.5, "surface_cell": {"a": 8.37, "b": 12.15, "gamma": 72.5}}}, "values": {"surface_energy_J_per_m2": null, "ionisation_energy_eV": null, "electron_affinity_eV": null}, "ground_state": {"method": "r²SCAN+rVV10", "program": "dft", "energy_above_hull_meV_per_atom": 222, "magnetic_order": "none"}, "notes_on_the_results": {"notes": ["More than 3.5 Å below the face, neighbouring atoms move 2.9 Å against each other as the slab relaxes, so it may no longer be a piece of this crystal. So its figures are unreliable, and none is given as a value."], "on_the_method": {"known_error": "None applies, since it gives no value."}}, "run_times": {"this_property": ["The learned potential PET-OMat, first guess at the structure, which DFT may not use (76 atoms): 35 s on 4 vCPUs (Intel Xeon).", "The learned potential PET-OMat, screening and relaxations of candidate slabs, 9 runs: from 7 s (at most 128 atoms) to 17 min (at most 200 atoms, 7 faces) on 16 vCPUs, summing to 60 min.", "r²SCAN+rVV10 single point, 29 runs: from 14 s (76 atoms, 30 k-points) to 9.9 min (228 atoms, 35 k-points, cell with vacuum) on 16 vCPUs, summing to 57 min.", "r²SCAN+rVV10 relaxation in a fixed cell, 7 runs (cell with vacuum): from 81 s (152 atoms, 2 k-points, 14 steps) to 6.1 min (152 atoms, 4 k-points, 43 steps) on 16 vCPUs (AMD EPYC), summing to 18 min.", "r²SCAN+rVV10 single point with band energies, 5 runs: from 5 s (76 atoms, 9 k-points, bands at 1 k-point) to 4.0 min (228 atoms, 6 k-points, bands at 17 k-points, cell with vacuum) on 16 vCPUs, summing to 10 min.", "HSE06 single point with band energies (76 atoms, 9 k-points, bands at 1 k-point): 23 s on 16 vCPUs (AMD EPYC).", "HSE06 single point, 3 runs (152 atoms, 2 k-points, cell with vacuum): 94 s to 2.0 min each on 16 vCPUs (AMD EPYC), summing to 5.2 min.", "Together these used 40 vCPU-hours.", "These runs were for 9 cuts of its faces together."]}}